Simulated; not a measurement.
{"material": "amorphous Hf₆₇Al₃₃ oxide", "family": "amorphous high-κ oxides", "design": {"base": "Hf", "second": "Al", "second_percent": 33, "third": null, "third_percent": 0, "fourth": null, "fourth_percent": 0, "nitrogen": 0}, "nominal_atomic_percent": {"Al": 11.64, "Hf": 23.63, "O": 64.73}, "method": "One cell of this glass, which learned potentials quenched from the melt and DFT then relaxed. One cell's values scatter about the glass's. Springs kept the hot anions from pairing. So fast a quench leaves more disorder than a real glass has, and the composition may really crystallise or unmix. VASP then calculated the cells in r²SCAN+rVV10 at one k-point, without spin. A cell counts as relaxed if no force is over 0.15 eV/Å. A learned potential proposes how the ions follow a strain or a field, and directions in which it slides are pinned. That can leave one cell's modulus a fifth too high. The moduli are Voigt's averages, an upper bound. Neighbours are counted within 1.32 times the cation's usual distance to its three nearest anions, and their means are over the cations. The mean bond length averages each kind of bond's median. The formation energy is from the elements' crystals and molecules, whose runs had their own cutoff and k-meshes, with no correction. The electrons' responses are plain r²SCAN's. The spectrum is of independent electrons on a finer mesh, with the empty bands raised by HSE06's shift. Tauc's line is fitted where α is 30,000 to 200,000 per cm, and no gap is given where it ends well below the cells' lowest transitions. The index is at 633 nm, from ε∞ in a finite field, with that spectrum's dispersion.", "check_against_measurements": {"summary": "Against measurements on dense films and bulk glasses of oxides and oxynitrides, this method's mean error, and its root-mean-square error in a change, were: density 1% low and 5% (45 cases); Young's modulus 18% low and 21% (29 cases); index 1% high and 3% (34 cases); dielectric constant κ 3% low and 37% (76 cases); Tauc gap 13% low and 23% (31 cases, and 1 with no value). Over amorphous materials of all sorts, they were 1% high and 2% for 50 bond lengths, and 1% high and 13% for 53 coordination numbers. No formation energy or thermal conductivity was compared.", "properties": {"density": {"bar": "met", "least_change_taken_as_resolved": "12%"}, "Young's modulus": {"bar": "missed, with an error in a change of 21% (23% among films), against a bar of 11% and 64% for predicting no change", "least_change_taken_as_resolved": "26%"}, "refractive index": {"bar": "missed, with an error in a change of 4.1% among films, against a bar of 3.5% and 19% for predicting no change", "least_change_taken_as_resolved": "7%"}, "dielectric constant κ": {"bar": "missed, with an error in a change of 37% (45% among films), against a bar of 15% and 90% for predicting no change", "least_change_taken_as_resolved": "57%"}, "Tauc gap": {"bar": "missed, with an error in a change of 23%, against a bar of 9% and 39% for predicting no change", "least_change_taken_as_resolved": "26%"}, "mean bond length": {"bar": "missed, with an error in a change of 2.7% among films, against a bar of 2% and 22% for predicting no change", "least_change_taken_as_resolved": "4%"}, "mean coordination number": {"bar": "missed, with an error in a change of 13% (15% among films), against a bar of 10% and 69% for predicting no change", "least_change_taken_as_resolved": "17%"}}}, "atoms_in_the_cell": {"Al": 12, "Hf": 24, "O": 66}, "density_g_per_cm3": 7.812, "youngs_modulus_gpa": 147.539, "mean_coordination": 5.861, "mean_bond_length_angstrom": 2.028, "formation_energy_ev_per_atom": -3.574, "bulk_modulus_gpa": 125.593, "shear_modulus_gpa": 56.563, "failures": [], "structure_from_the_learned_potential": {"cubic_cell_side_angstrom": 10.655, "positions_angstrom": {"Al": [[5.842, 3.162, 7.388], [1.56, 7.933, 3.412], [7.612, 6.164, 7.538], [9.667, 3.842, 1.919], [9.485, 5.46, 9.98], [6.908, 3.314, 10.118], [8.937, 1.826, 5.336], [6.82, 8.664, 0.799], [7.492, 4.21, 3.719], [7.125, 7.454, 4.603], [4.994, 5.733, 7.679], [9.671, 8.289, 9.923]], "Hf": [[9.883, 7.741, 6.897], [4.547, 2.162, 4.429], [2.326, 7.162, 6.297], [4.54, 5.937, 0.455], [4.641, 6.02, 4.168], [1.737, 6.354, 9.467], [2.34, 9.62, 0.58], [10.027, 4.899, 5.194], [2.561, 3.712, 6.724], [2.035, 4.773, 3.273], [4.882, 8.612, 8.515], [4.738, 9.631, 2.848], [9.017, 9.783, 3.87], [10.217, 0.628, 0.457], [2.568, 1.013, 8.54], [6.454, 0.066, 6.082], [1.005, 1.704, 3.141], [7.022, 1.418, 2.43], [2.749, 10.37, 5.761], [9.575, 6.975, 2.155], [9.946, 0.168, 7.46], [1.941, 3.093, 0.039], [10.084, 3.215, 8.357], [5.305, 0.701, 9.982]], "O": [[2.124, 5.49, 7.566], [2.346, 3.099, 2.045], [4.231, 6.252, 6.159], [0.208, 9.476, 10.55], [6.187, 9.443, 9.975], [1.31, 4.287, 5.237], [7.294, 9.131, 5.269], [0.16, 3.689, 3.279], [5.564, 7.493, 1.086], [2.825, 8.837, 2.481], [6.627, 1.792, 0.467], [4.319, 4.03, 7.614], [8.899, 0.341, 1.952], [0.389, 4.545, 9.684], [4.189, 10.4, 0.963], [3.518, 8.751, 6.947], [1.107, 0.255, 1.871], [6.273, 2.285, 8.802], [5.903, 4.654, 10.618], [3.464, 10.016, 9.332], [8.275, 6.759, 6.002], [9.691, 1.275, 9.187], [1.002, 7.66, 7.92], [5.504, 10.481, 7.821], [8.19, 7.944, 3.274], [2.618, 6.613, 4.28], [2.538, 1.211, 4.267], [5.838, 2.114, 5.99], [1.509, 1.02, 10.25], [3.254, 1.68, 6.687], [3.75, 2.077, 9.891], [4.655, 10.471, 4.949], [3.657, 3.982, 4.676], [5.05, 1.025, 2.867], [5.359, 7.884, 3.953], [10.628, 6.882, 10.427], [8.463, 3.488, 5.05], [8.485, 8.107, 0.596], [9.0, 5.45, 3.475], [9.687, 4.751, 7.161], [8.504, 3.902, 9.557], [10.642, 2.643, 0.956], [8.159, 3.144, 2.347], [8.815, 6.648, 8.74], [9.312, 9.145, 8.402], [1.557, 2.853, 8.361], [0.306, 6.737, 5.523], [4.159, 6.619, 9.037], [0.888, 6.317, 2.566], [3.875, 5.446, 2.357], [6.606, 9.862, 2.099], [10.575, 8.638, 3.009], [10.186, 0.969, 4.291], [9.842, 9.418, 5.812], [7.677, 0.827, 4.313], [2.589, 7.716, 0.022], [1.825, 8.858, 4.974], [2.789, 4.894, 10.528], [10.247, 2.137, 6.633], [6.603, 5.677, 4.304], [6.053, 3.141, 3.497], [9.19, 5.271, 1.031], [1.331, 10.607, 7.295], [8.189, 0.848, 6.734], [6.192, 7.252, 7.748], [6.593, 4.771, 7.462]]}}, "structure_relaxed_by_dft": {"cubic_cell_side_angstrom": 10.638, "positions_angstrom": {"Al": [[5.825, 3.149, 7.363], [1.553, 7.917, 3.414], [7.629, 6.12, 7.525], [9.659, 3.836, 1.916], [9.467, 5.454, 9.967], [6.88, 3.322, 10.1], [8.916, 1.825, 5.321], [6.812, 8.661, 0.81], [7.481, 4.209, 3.713], [7.106, 7.448, 4.597], [4.996, 5.721, 7.671], [9.654, 8.267, 9.9]], "Hf": [[9.865, 7.736, 6.882], [4.524, 2.162, 4.403], [2.33, 7.149, 6.292], [4.502, 5.958, 0.46], [4.634, 6.001, 4.163], [1.725, 6.333, 9.455], [2.346, 9.594, 0.581], [10.006, 4.892, 5.187], [2.552, 3.697, 6.722], [2.037, 4.762, 3.269], [4.88, 8.589, 8.512], [4.734, 9.611, 2.839], [8.985, 9.766, 3.849], [10.21, 0.619, 0.445], [2.558, 0.992, 8.522], [6.434, 0.075, 6.063], [0.997, 1.694, 3.126], [7.003, 1.426, 2.427], [2.745, 10.344, 5.746], [9.565, 6.967, 2.143], [9.925, 0.171, 7.43], [1.971, 3.068, 0.051], [10.063, 3.212, 8.344], [5.312, 0.7, 9.952]], "O": [[2.108, 5.469, 7.561], [2.365, 3.078, 2.054], [4.222, 6.236, 6.158], [0.218, 9.446, 10.528], [6.186, 9.426, 9.962], [1.307, 4.295, 5.24], [7.281, 9.12, 5.256], [0.17, 3.687, 3.273], [5.533, 7.513, 1.109], [2.817, 8.834, 2.489], [6.614, 1.804, 0.462], [4.309, 4.022, 7.605], [8.894, 0.348, 1.947], [0.382, 4.548, 9.654], [4.196, 10.369, 0.957], [3.531, 8.744, 6.926], [1.107, 0.243, 1.862], [6.268, 2.283, 8.778], [5.878, 4.676, 10.58], [3.453, 9.978, 9.318], [8.262, 6.76, 5.989], [9.684, 1.281, 9.168], [1.008, 7.653, 7.912], [5.505, 10.464, 7.816], [8.174, 7.92, 3.264], [2.619, 6.607, 4.275], [2.526, 1.204, 4.258], [5.814, 2.111, 5.964], [1.514, 1.003, 10.237], [3.259, 1.669, 6.68], [3.748, 2.066, 9.868], [4.651, 10.458, 4.929], [3.648, 3.989, 4.663], [5.032, 1.029, 2.848], [5.347, 7.872, 3.955], [10.615, 6.873, 10.435], [8.442, 3.485, 5.044], [8.469, 8.094, 0.593], [8.987, 5.435, 3.465], [9.612, 4.756, 7.152], [8.482, 3.903, 9.549], [0.003, 2.635, 0.96], [8.157, 3.134, 2.351], [8.818, 6.653, 8.734], [9.308, 9.141, 8.388], [1.552, 2.837, 8.356], [0.306, 6.724, 5.517], [4.131, 6.611, 9.01], [0.892, 6.313, 2.569], [3.866, 5.441, 2.351], [6.62, 9.857, 2.114], [10.557, 8.628, 3.01], [10.162, 0.973, 4.278], [9.817, 9.415, 5.799], [7.656, 0.831, 4.307], [2.617, 7.668, 0.056], [1.809, 8.836, 4.975], [2.776, 4.883, 10.524], [10.242, 2.147, 6.613], [6.596, 5.672, 4.304], [6.038, 3.149, 3.482], [9.174, 5.257, 1.031], [1.326, 10.586, 7.274], [8.17, 0.866, 6.724], [6.2, 7.22, 7.754], [6.585, 4.748, 7.433]]}}, "run_times": ["melt and quench on the learned potential PET-MAD-S 1.6 (with VASP's single points, to correct its pressure), 6 runs (102 atoms): 4,444 to 5,079 s each on 4 vCPUs (AMD EPYC).", "r²SCAN+rVV10 relaxation in VASP, 6 runs (102 atoms): 190 to 485 s each on 16 vCPUs (AMD EPYC, Intel Xeon).", "r²SCAN response to a field in VASP, 4 runs (102 atoms): 680 to 2,172 s each on 16 vCPUs (AMD EPYC, Intel Xeon).", "r²SCAN+rVV10 force constants in VASP, 4 runs (102 atoms): 431 to 761 s each on 16 vCPUs (AMD EPYC).", "r²SCAN+rVV10 elastic constants in VASP, 5 runs (102 atoms): 866 to 2,254 s each on 16 vCPUs (AMD EPYC, Intel Xeon).", "HSE06 levels in VASP, 4 runs (102 atoms): 138 to 263 s each on 16 vCPUs (AMD EPYC, Intel Xeon).", "r²SCAN optical spectrum in VASP, 4 runs (102 atoms): 294 to 1,112 s each on 16 vCPUs (AMD EPYC).", "r²SCAN+rVV10 elastic constants in VASP, with no result: 1,094 s on 16 vCPUs (AMD EPYC)."]}